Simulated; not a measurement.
{"material": "amorphous Si₇₅B₂₅ oxynitride with 50% N", "family": "silicate glasses and oxynitrides", "design": {"base": "Si", "second": "B", "second_percent": 25, "third": null, "third_percent": 0, "fourth": null, "fourth_percent": 0, "nitrogen": 50}, "nominal_atomic_percent": {"B": 10.0, "N": 30.0, "O": 30.0, "Si": 30.0}, "method": "One cell of this glass, which learned potentials quenched from the melt and DFT then relaxed. One cell's values scatter about the glass's. Springs kept the hot anions from pairing. So fast a quench leaves more disorder than a real glass has, and the composition may really crystallise or unmix. VASP then calculated the cells in r²SCAN+rVV10 at one k-point, without spin. A cell counts as relaxed if no force is over 0.15 eV/Å. A learned potential proposes how the ions follow a strain or a field, and directions in which it slides are pinned. That can leave one cell's modulus a fifth too high. The moduli are Voigt's averages, an upper bound. Neighbours are counted within 1.32 times the cation's usual distance to its three nearest anions, and their means are over the cations. The mean bond length averages each kind of bond's median. The formation energy is from the elements' crystals and molecules, whose runs had their own cutoff and k-meshes, with no correction. The electrons' responses are plain r²SCAN's. The spectrum is of independent electrons on a finer mesh, with the empty bands raised by HSE06's shift. Tauc's line is fitted where α is 30,000 to 200,000 per cm, and no gap is given where it ends well below the cells' lowest transitions. The index is at 633 nm, from ε∞ in a finite field, with that spectrum's dispersion.", "check_against_measurements": {"summary": "Against measurements on dense films and bulk glasses of oxides and oxynitrides, this method's mean error, and its root-mean-square error in a change, were: density 1% low and 5% (45 cases); Young's modulus 18% low and 21% (29 cases); index 1% high and 3% (34 cases); dielectric constant κ 3% low and 37% (76 cases); Tauc gap 13% low and 23% (31 cases, and 1 with no value). Over amorphous materials of all sorts, they were 1% high and 2% for 50 bond lengths, and 1% high and 13% for 53 coordination numbers. No formation energy or thermal conductivity was compared.", "properties": {"density": {"bar": "met", "least_change_taken_as_resolved": "12%"}, "Young's modulus": {"bar": "missed, with an error in a change of 21% (23% among films), against a bar of 11% and 64% for predicting no change", "least_change_taken_as_resolved": "26%"}, "refractive index": {"bar": "missed, with an error in a change of 4.1% among films, against a bar of 3.5% and 19% for predicting no change", "least_change_taken_as_resolved": "7%"}, "dielectric constant κ": {"bar": "missed, with an error in a change of 37% (45% among films), against a bar of 15% and 90% for predicting no change", "least_change_taken_as_resolved": "57%"}, "Tauc gap": {"bar": "missed, with an error in a change of 23%, against a bar of 9% and 39% for predicting no change", "least_change_taken_as_resolved": "26%"}, "mean bond length": {"bar": "missed, with an error in a change of 2.7% among films, against a bar of 2% and 22% for predicting no change", "least_change_taken_as_resolved": "4%"}, "mean coordination number": {"bar": "missed, with an error in a change of 13% (15% among films), against a bar of 10% and 69% for predicting no change", "least_change_taken_as_resolved": "17%"}}}, "caution": "Some of these results are doubtful; see the notes after them.", "atoms_in_the_cell": {"B": 10, "N": 30, "O": 30, "Si": 30}, "density_g_per_cm3": 2.705, "youngs_modulus_gpa": 153.792, "mean_coordination": 3.75, "mean_bond_length_angstrom": 1.643, "formation_energy_ev_per_atom": -1.825, "bulk_modulus_gpa": 106.592, "shear_modulus_gpa": 61.051, "failures": [], "structure_from_the_learned_potential": {"cubic_cell_side_angstrom": 10.443, "positions_angstrom": {"B": [[6.629, 9.402, 5.63], [8.998, 1.323, 5.65], [1.946, 3.978, 0.585], [8.368, 5.871, 4.741], [9.349, 3.087, 9.003], [0.185, 8.469, 8.238], [6.355, 4.099, 1.101], [8.354, 8.827, 9.065], [0.491, 3.962, 2.513], [7.344, 10.177, 2.527]], "N": [[4.986, 1.649, 6.103], [2.955, 3.649, 6.157], [7.57, 5.284, 3.705], [4.455, 9.508, 0.67], [7.259, 8.498, 9.986], [3.211, 7.875, 6.294], [9.497, 4.441, 9.281], [1.591, 6.412, 8.149], [7.866, 8.643, 5.475], [10.437, 8.121, 6.829], [2.055, 9.092, 2.204], [8.306, 9.748, 7.947], [1.293, 5.821, 5.373], [7.522, 4.93, 0.918], [7.629, 8.745, 2.662], [8.873, 1.903, 8.865], [5.509, 4.266, 2.334], [1.497, 9.073, 8.531], [6.394, 3.376, 10.267], [5.584, 9.327, 6.67], [5.813, 7.584, 1.297], [1.757, 7.717, 0.219], [5.774, 4.321, 5.692], [6.144, 1.048, 8.532], [7.764, 1.567, 6.354], [2.141, 0.285, 10.391], [1.198, 3.607, 3.755], [0.762, 0.957, 3.06], [9.383, 6.824, 4.231], [4.232, 7.81, 8.918]], "O": [[1.577, 8.084, 4.525], [5.714, 6.713, 6.873], [2.843, 10.258, 4.579], [3.499, 4.935, 3.859], [7.044, 5.037, 8.303], [8.393, 0.631, 2.432], [4.71, 3.333, 8.139], [6.035, 10.41, 2.302], [1.254, 1.785, 5.676], [3.141, 4.058, 1.213], [4.276, 1.818, 10.326], [0.842, 3.571, 1.256], [9.626, 8.244, 9.194], [1.131, 6.482, 2.597], [1.743, 1.641, 8.121], [3.677, 0.066, 8.054], [3.39, 0.977, 2.256], [9.712, 0.181, 5.887], [9.407, 2.209, 4.69], [3.566, 6.483, 1.846], [8.096, 5.726, 6.062], [8.809, 6.906, 1.485], [0.671, 3.86, 7.415], [6.617, 2.533, 3.985], [10.231, 9.821, 0.999], [6.489, 10.426, 4.716], [4.38, 8.485, 3.615], [9.912, 9.256, 3.622], [1.828, 4.367, 9.733], [9.732, 4.559, 2.594]], "Si": [[7.698, 4.485, 9.698], [6.652, 5.412, 6.759], [3.946, 4.942, 2.29], [3.659, 0.582, 0.691], [2.425, 7.657, 9.113], [6.45, 1.533, 5.239], [9.907, 10.425, 2.491], [3.135, 8.664, 4.748], [2.253, 4.507, 4.815], [8.471, 5.459, 2.193], [0.747, 4.918, 8.658], [4.597, 3.286, 6.498], [6.296, 4.139, 3.949], [5.163, 8.962, 2.195], [0.636, 6.78, 4.111], [7.785, 0.966, 7.998], [8.628, 8.337, 3.958], [5.397, 2.401, 9.327], [2.24, 7.399, 1.806], [4.695, 7.909, 7.217], [9.132, 9.217, 6.518], [2.195, 0.199, 8.694], [5.056, 0.412, 7.318], [7.503, 7.855, 1.171], [1.701, 2.705, 6.909], [1.332, 9.38, 0.637], [5.374, 8.353, 10.21], [2.271, 0.121, 3.077], [1.532, 7.129, 6.518], [0.544, 2.129, 4.279]]}}, "structure_relaxed_by_dft": {"cubic_cell_side_angstrom": 10.435, "positions_angstrom": {"B": [[6.634, 9.388, 5.63], [8.978, 1.356, 5.641], [1.949, 3.969, 0.574], [8.378, 5.846, 4.756], [9.379, 3.103, 8.971], [0.18, 8.452, 8.226], [6.353, 4.077, 1.109], [8.34, 8.837, 9.051], [0.516, 3.954, 2.503], [7.319, 10.186, 2.562]], "N": [[4.981, 1.642, 6.08], [2.952, 3.636, 6.144], [7.577, 5.269, 3.716], [4.453, 9.509, 0.674], [7.252, 8.492, 9.966], [3.231, 7.858, 6.279], [9.501, 4.458, 9.257], [1.579, 6.42, 8.13], [7.861, 8.61, 5.482], [10.432, 8.129, 6.814], [2.045, 9.079, 2.208], [8.313, 9.774, 7.944], [1.29, 5.81, 5.368], [7.569, 4.846, 0.948], [7.581, 8.739, 2.678], [8.825, 1.941, 8.916], [5.505, 4.273, 2.337], [1.494, 9.062, 8.515], [6.351, 3.388, 10.251], [5.58, 9.326, 6.659], [5.805, 7.58, 1.283], [1.765, 7.709, 0.213], [5.771, 4.317, 5.697], [6.124, 1.056, 8.528], [7.76, 1.614, 6.363], [2.129, 0.276, 10.384], [1.227, 3.588, 3.738], [0.746, 0.946, 3.068], [9.375, 6.803, 4.225], [4.234, 7.807, 8.901]], "O": [[1.576, 8.067, 4.543], [5.749, 6.721, 6.858], [2.833, 10.249, 4.588], [3.507, 4.938, 3.865], [7.038, 5.033, 8.316], [8.386, 0.627, 2.467], [4.679, 3.317, 8.125], [6.012, 10.424, 2.316], [1.236, 1.782, 5.679], [3.137, 4.068, 1.215], [4.235, 1.818, 10.309], [0.846, 3.54, 1.242], [9.607, 8.233, 9.169], [1.142, 6.466, 2.598], [1.735, 1.648, 8.125], [3.665, 0.073, 8.04], [3.378, 0.975, 2.264], [9.677, 0.193, 5.849], [9.396, 2.246, 4.68], [3.573, 6.488, 1.852], [8.114, 5.68, 6.078], [8.788, 6.899, 1.481], [0.667, 3.853, 7.406], [6.613, 2.536, 3.974], [10.211, 9.809, 0.993], [6.539, 10.428, 4.722], [4.385, 8.484, 3.622], [9.906, 9.211, 3.594], [1.833, 4.375, 9.716], [9.767, 4.581, 2.606]], "Si": [[7.698, 4.452, 9.704], [6.66, 5.398, 6.769], [3.948, 4.946, 2.291], [3.642, 0.579, 0.696], [2.429, 7.65, 9.096], [6.457, 1.544, 5.236], [9.897, 10.407, 2.491], [3.141, 8.656, 4.748], [2.251, 4.502, 4.808], [8.482, 5.451, 2.21], [0.744, 4.93, 8.641], [4.589, 3.277, 6.485], [6.29, 4.142, 3.946], [5.17, 8.952, 2.197], [0.633, 6.767, 4.106], [7.771, 0.998, 8.005], [8.611, 8.313, 3.955], [5.366, 2.402, 9.322], [2.238, 7.391, 1.801], [4.709, 7.9, 7.207], [9.123, 9.22, 6.505], [2.184, 0.195, 8.688], [5.046, 0.415, 7.307], [7.489, 7.857, 1.167], [1.701, 2.701, 6.904], [1.32, 9.364, 0.633], [5.366, 8.36, 10.198], [2.26, 0.116, 3.083], [1.535, 7.143, 6.491], [0.54, 2.129, 4.273]]}}, "notes_on_the_results": {"known_limit": "Over the 6 cells of amorphous Si₇₅B₂₅ oxynitride with 50% N, 5 of the 60 B atoms have only two neighbours. The learned potential's fast quench often leaves such atoms, so boron's coordination here, and the properties that depend on it, needn't be a real glass's."}, "run_times": ["melt and quench on the learned potential PET-MAD-S 1.6 (with VASP's single points, to correct its pressure), 4 runs (100 atoms): 4,606 to 8,856 s each on 4 vCPUs (AMD EPYC, Intel Xeon).", "r²SCAN+rVV10 relaxation in VASP, 6 runs (100 atoms): 259 to 733 s each on 16 vCPUs (AMD EPYC, Intel Xeon).", "r²SCAN response to a field in VASP, 4 runs (100 atoms): 378 to 1,490 s each on 16 vCPUs (AMD EPYC, Intel Xeon).", "r²SCAN+rVV10 force constants in VASP, 4 runs (100 atoms): 385 to 553 s each on 16 vCPUs (AMD EPYC, Intel Xeon).", "r²SCAN+rVV10 elastic constants in VASP, 6 runs (100 atoms): 473 to 1,357 s each on 16 vCPUs (AMD EPYC, Intel Xeon).", "HSE06 levels in VASP, 4 runs (100 atoms): 95 to 136 s each on 16 vCPUs (AMD EPYC).", "r²SCAN optical spectrum in VASP, 4 runs (100 atoms): 308 to 570 s each on 16 vCPUs (AMD EPYC, Intel Xeon).", "melt and quench on the learned potential PET-MAD-S 1.6, 2 runs (100 atoms): 6,981 to 7,283 s each on 4 vCPUs (AMD EPYC)."]}